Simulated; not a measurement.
{"formula": "ZnIn2Ga3", "space_group": "Cm", "property": "plasma frequency and Fermi velocity", "method": {"name": "r²SCAN", "program": "The DFT code and BoltzTraP2 26.3.1", "known_error": "In our tests on 28 metals, its plasma frequencies missed the measured ones by 13% in the median and were mostly too high, most of all in the magnets Fe and FeSn, at 1.7 and 2.6 times the measured."}, "notes": ["BoltzTraP2 interpolated the bands from 3345 irreducible k-points. The sums over the Fermi surface are at 300 K, without spin–orbit coupling. The plasma frequency is Drude's, unscreened. All electrons are taken to have one mean free path λ, which isn't calculated. Correlations that make electrons heavier are left out."], "structure": {"cell": {"a": 10.061, "b": 4.081, "c": 7.574, "beta": 128.1}, "sites": [["Zn", "2a", 0, 0, 0], ["In", "2a", 0.2766, 0, 0.9855], ["In", "2a", 0.4356, 0, 0.6613], ["Ga", "2a", 0.0111, 0, 0.3618], ["Ga", "2a", 0.6952, 0, 0.2532], ["Ga", "2a", 0.7002, 0, 0.6199]], "relaxed_in": "r²SCAN", "starting_structure": "a calculated one from the Alexandria database"}, "values": {"plasma_frequency_eV": 8.24, "rms_fermi_velocity_1e5_m_per_s": 13.0, "resistivity_times_mean_free_path_1e-16_ohm_m2": 9.76, "lowest_plasma_frequency_eV": 6.72, "highest_plasma_frequency_eV": 9.44, "resistivity_times_mean_free_path_along_best_axis_1e-16_ohm_m2": 7.84, "resistivity_times_mean_free_path_along_worst_axis_1e-16_ohm_m2": 13.9}, "ground_state": {"method": "r²SCAN", "program": "dft", "energy_above_hull_meV_per_atom": 63, "magnetic_order": "none"}, "notes_on_the_results": {"notes": ["The plasma frequency is 9.44 eV at 5° from a, 8.34 along b and 6.72 at 5° from the normal to the ab plane, with a root mean square of 8.24. On their own k-mesh, these sums have 0.31 states per eV and atom at the Fermi level.", "The resistivity times λ is 7.84 × 10⁻¹⁶ Ω m² at 5° from a, 9.24 along b and 13.9 at 5° from the normal to the ab plane, with a harmonic mean of 9.76."]}, "run_times": {"this_property": ["r²SCAN single point with band energies (6 atoms, 384 k-points, bands at 164 k-points): 29 s on 4 vCPUs (AMD EPYC).", "r²SCAN single point with band energies, 7 runs (6 atoms, 384 k-points): from 14 s (bands at 485 k-points) to 34 s (bands at 1,673 k-points) on 16 vCPUs (AMD EPYC), summing to 2.6 min.", "BoltzTraP2, band interpolation and Boltzmann transport, 3 runs (6 atoms, 6 bands): from 10 s (485 irreducible k-points) to 15 s (1,214 irreducible k-points) on 4 vCPUs (AMD EPYC), summing to 36 s.", "BoltzTraP2, band interpolation and Boltzmann transport (6 atoms, 6 bands, 3,345 irreducible k-points): 46 s on 32 vCPUs (AMD EPYC).", "Together these used 70 vCPU-minutes."]}}